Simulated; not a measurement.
{"formula": "Y3Ni3Al", "space_group": "Cmcm", "property": "plasma frequency and Fermi velocity", "method": {"name": "r²SCAN", "program": "The DFT code and BoltzTraP2 26.3.1", "known_error": "In our tests on 28 metals, its plasma frequencies missed the measured ones by 13% in the median and were mostly too high, most of all in the magnets Fe and FeSn, at 1.7 and 2.6 times the measured."}, "notes": ["BoltzTraP2 interpolated the bands from 2564 irreducible k-points. The sums over the Fermi surface are at 300 K, without spin–orbit coupling. The plasma frequency is Drude's, unscreened. All electrons are taken to have one mean free path λ, which isn't calculated. Correlations that make electrons heavier are left out."], "structure": {"cell": {"a": 4.077, "b": 9.974, "c": 13.175}, "sites": [["Y", "4c", 0, 0.0038, 0.25], ["Y", "8f", 0, 0.2872, 0.1043], ["Ni", "4c", 0, 0.7023, 0.25], ["Ni", "8f", 0, 0.4243, 0.5885], ["Al", "4a", 0, 0, 0]], "relaxed_in": "r²SCAN", "starting_structure": "a calculated one, made by putting other elements into a structure from the Materials Project or the Crystallography Open Database and relaxing it with the learned potential PET-OMat"}, "values": {"plasma_frequency_eV": 3.03, "rms_fermi_velocity_1e5_m_per_s": 2.95, "resistivity_times_mean_free_path_1e-16_ohm_m2": 17.7, "lowest_plasma_frequency_eV": 2.48, "highest_plasma_frequency_eV": 3.83, "resistivity_times_mean_free_path_along_best_axis_1e-16_ohm_m2": 12.7, "resistivity_times_mean_free_path_along_worst_axis_1e-16_ohm_m2": 23.5}, "ground_state": {"method": "r²SCAN", "program": "dft", "energy_above_hull_meV_per_atom": 8, "magnetic_order": "none"}, "notes_on_the_results": {"notes": ["The plasma frequency is 3.83 eV along a, 2.58 along c and 2.48 along b, with a root mean square of 3.03. On their own k-mesh, these sums have 0.77 states per eV and atom at the Fermi level.", "The resistivity times λ is 12.7 × 10⁻¹⁶ Ω m² along a, 21.0 along c and 23.5 along b, with a harmonic mean of 17.7."]}, "run_times": {"this_property": ["r²SCAN single point with band energies, 12 runs (14 atoms, 160 k-points): from 14 s (bands at 60 k-points) to 46 s (bands at 855 k-points) on 16 vCPUs (AMD EPYC), summing to 6.1 min.", "BoltzTraP2, band interpolation and Boltzmann transport, 5 runs (14 atoms, 12 bands): from 3 s (60 irreducible k-points) to 35 s (2,564 irreducible k-points) on 4 vCPUs (AMD EPYC), summing to 50 s.", "Together these used 1.7 vCPU-hours."]}}